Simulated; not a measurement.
{"formula": "Ag2Ga10Sn", "space_group": "Fmmm", "property": "Mössbauer parameters", "of": {"nucleus": "119Sn"}, "method": {"name": "r²SCAN", "program": "dft", "known_error": "In our tests its isomer shifts missed 27 measured ones by 0.12 mm/s on average, and its splittings were typically a quarter off, and too large for tin(II)."}, "notes": ["The parameters are for atoms at rest. Velocities are for the γ ray of 23.87 keV. The splitting has the sign of eQVzz, for the excited level's tabulated quadrupole moment Q of −132 mb (Stone, IAEA, INDC(NDS)-0833, 2021).", "The isomer shift is against CaSnO₃ or SnO₂, from the density at the nucleus by a straight line that is fitted to the measured shifts of 27 sites. How well it ranks similar crystals hasn't been tested.", "Spin–orbit coupling is left out, which can move the gradients at and beside Sn. In our tests it moved some heavy elements' by next to nothing, and Bi's in Bi₂Se₃ by over half.", "The remaining notes are on the crystal's structure and ground state.", "r²SCAN puts grey tin, the reference for Sn, about 0.1 eV per atom too far below white tin, the metal (against the real difference in Mehl et al., arXiv:2010.07168). So a metal's formation energy can be about 0.1 eV too high for each Sn atom, as our fit to measured intermetallics also finds, with a wide scatter. That changes its energy above the hull only where elemental Sn is a competing phase."], "caution": "The crystal's structure or ground state is in some doubt; see the notes after the results.", "structure": {"cell": {"a": 5.349, "b": 11.727, "c": 15.888}, "sites": [["Ag", "8e", 0.25, 0.25, 0], ["Ga", "8d", 0.25, 0, 0.25], ["Ga", "16m", 0, 0.1082, 0.3933], ["Ga", "16m", 0, 0.1806, 0.1747], ["Sn", "4a", 0, 0, 0]], "relaxed_in": "r²SCAN", "starting_structure": "a calculated one from the Alexandria database"}, "values": {"sites": {"Sn": {"isomer_shift_mm_per_s": 3.0, "quadrupole_splitting_mm_per_s": 0.23, "Vzz_1e21_V_per_m2": -2.61, "asymmetry": 0.69, "Vzz_axis": "along b"}}}, "ground_state": {"method": "r²SCAN", "program": "dft", "energy_above_hull_meV_per_atom": 172, "magnetic_order": "none"}, "notes_on_the_results": {"notes": ["At Sn, a coarser mesh of k-points changes the quadrupole splitting by 0.03 mm/s.", "By Löwdin's projections, Sn's valence shell holds 1.69 s and 2.18 p electrons, of which the p orbital along the axis of Vzz holds 0.83 electrons, and the two across it 0.67 each on average. These counts move charge from anions to cations, so they compare only between sites with like neighbours, and to about 0.03 electron. In our tests an imbalance of under 0.2 electron followed the gradient poorly. In a few test crystals an s electron was worth about +3.6 mm/s of shift, and a p electron −0.4.", "The remaining notes are on the crystal's structure and ground state.", "The crystal's relaxation moved far from the starting structure."]}, "run_times": {"this_property": ["r²SCAN single point with electric field gradients, 2 runs (13 atoms): 14 s (375 k-points) and 19 s (768 k-points) on 16 vCPUs.", "r²SCAN single point (13 atoms, 375 k-points): 14 s on 16 vCPUs (AMD EPYC).", "Together these used 13 vCPU-minutes."]}}